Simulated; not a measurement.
{"fragment": "cyclo[CH(SiCl2)CHCHCHCH]", "formula": "SiC5H5Cl2", "face": "MnP-type RhSi(011)", "about": "Part of a network of reactions for the thermal atomic layer deposition of RhSi on itself. The slab was cut from the crystal at rev-vdW-DF2's lattice (a = 5.570, b = 3.107, c = 6.393 Å), and is 7.0 Å thick, with its lowest 50% of atoms held and Si outermost. In rev-vdW-DF2 it had the lowest surface energy of 38 endings of 9 low-index faces that aren't polar, each in its smallest cell, at chemical potentials midway between those of the film's equilibria with its two neighbouring solids. In rev-vdW-DF2's tests of this slab with Cl, CO and an adatom, a finer k-mesh than the energies' moved an energy of adsorption by up to 0.02 eV (1.2%), and more held layers by 0.05 eV (3.8%), where the percentages are of those energies' mean size. The film is taken to be this form of the crystal, though it may grow in another, or be amorphous.", "method": "Plane-wave PAW DFT. rev-vdW-DF2 made the structures and vibrations, from starts that learned potentials proposed, and r²SCAN+rVV10, optB88-vdW and RPBE are single points on those structures. optB88-vdW is close kin to rev-vdW-DF2, so their agreement shows little, and RPBE has no dispersion, so it binds large fragments too weakly. A star marks what is adsorbed. Each fragment is alone in its cell on a clean face, where a film that grows is crowded and rough. Energies are electronic, with no zero-point energy unless they say so. The slab is Rh48Si48, with its lowest 48 atoms held, in a cell of 1.58 nm² by 25 Å, with a dipole correction. Its k-mesh is 2×2 shifted for structures and 2×2 shifted for energies, which are extrapolated from a Gaussian smearing of 0.2 eV. Each energy had a search for lower electronic states. rev-vdW-DF2's also tested for a magnet, and the other methods have spin only where it found one. Free molecules and solids were relaxed in rev-vdW-DF2 too, in cells and meshes of their own, and each method has one cutoff for them and the slab. Atoms count as bonded within 1.22 times the sum of their covalent radii plus 0.1 Å, and hollows of different stacking aren't told apart. Wavenumbers are with the slab held still, so by the reduced mass the stretch of a bond to one of its atoms is too low, by up to about half where that atom is much the lighter.", "search": "The learned potential PET-MAD relaxed 112 starts, which were made by docking it at random sites. It then tried 96 changes to the lowest. Another learned potential relaxed 144 more starts. DFT relaxed 2 of the proposed structures.", "known_errors": ["Against 9 binding energies of H, O and small molecules on Ru, Rh and Ir, derived from measurements, the mean absolute error was 0.33 eV (29% of the mean size) in rev-vdW-DF2, 0.49 (43%) in r²SCAN+rVV10, 0.33 (29%) in optB88-vdW and 0.29 (25%) in RPBE. In rev-vdW-DF2, all of them were too strong. RPBE's error is mostly that of NH₃ and two alkanes, which it binds too weakly or not at all. In rev-vdW-DF2, 7 differences between them of over 0.2 eV (0.61 on average) were 25% off, and 100% had the right sign. So rev-vdW-DF2 missed our pass mark (0.2 eV and 25%, with differences under 50% off and 85% right in sign). Trends between faces are barely tested. No measured case had a halogen, a precursor or a large ligand, or was on Mo or a compound.", "A random 75 early fragments were searched again, about three times as hard and from another seed. In rev-vdW-DF2 that found a state over 0.1 eV lower (3% of a mean formation energy) in 6 of them, by at most 0.8 eV. The larger ones among them had had about 50 to 65 starts on PET-MAD, where later ones have 112."], "first_starts_that_became_something_else_on_PET-MAD": {"cyclo[CH(SiCl)CHCHCHCH]* + Cl*": 10, "(Cp)* + SiCl2*": 2, "cyclo[CCHCH(SiCl2)CHCH]* + H*": 1, "[Cl][Si]1([Cl])[CH]2[CH][CH][CH][CH]21*": 1}, "formation_energy_eV": {"reaction": "2 HCl(g) + SiH4(g) + 5 CH4(g) → cyclo[CH(SiCl2)CHCHCHCH]* + 10.5 H2(g)", "rev-vdW-DF2": 1.44, "r²SCAN+rVV10": 1.86, "optB88-vdW": 1.45, "RPBE": 4.27, "range": "2.83 eV, 125% of their mean size (0.42 eV without RPBE)", "signs": "agree"}, "in_rev-vdW-DF2": {"bonded": "Si to 2 Rh; C to 1 Si (×2); C to 1 Rh (×2)", "bonds_to_the_slab_Å": {"Si2–Rh(s)": [2.34, 2.98], "C6–Si(s)": [1.94], "C8–Rh(s)": [2.41], "C10–Rh(s)": [2.5], "C12–Si(s)": [1.95]}, "own_bonds_Å": {"Cl1–Si2": 2.14, "Si2–Cl3": 2.12, "Si2–C4": 1.89, "C4–C6": 1.56, "C6–C8": 1.51, "C8–C10": 1.38, "C4–C12": 1.55, "C10–C12": 1.51}, "bader_charge_e": -1.07, "bader_charges_e": {"Cl1": -0.73, "Si2": 2.11, "Cl3": -0.73, "C4": -0.62, "C6": -0.58, "C8": -0.09, "C10": -0.09, "C12": -0.57}, "work_function_eV": {"clean": 4.84, "with_it": 4.67}, "d_band_centre_of_the_bonded_atoms_when_clean_eV": -2.06, "largest_move_of_a_slab_atom_Å": 0.27, "poses_and_their_eV_above_it_on_the_structures_mesh": [["Si to 2 Rh; C to 1 Si (×2); C to 1 Rh (×2)", 0.0], ["Si to 1 Rh; C to 1 Si (×2); C to 1 Rh (×2)", 0.55]], "structure_Å": "Cl1 0.00 0.00 2.17; Si2 -0.51 -1.96 1.49; Cl3 -2.39 -2.32 2.40; C4 0.66 -3.08 2.47; H5 0.55 -2.90 3.55; C6 2.13 -2.84 2.02; H7 2.73 -2.29 2.76; C8 2.65 -4.24 1.73; H9 3.71 -4.48 1.70; C10 1.64 -5.18 1.82; H11 1.81 -6.26 1.81; C12 0.30 -4.55 2.11; H13 -0.31 -5.07 2.86; Rh(s) -0.06 -2.47 -0.75; Rh(s) -2.68 -1.43 -0.48; Si(s) 2.23 -2.12 0.22; Rh(s) 1.97 -4.51 -0.56; Si(s) -0.31 -4.75 0.27"}, "run_times": ["a search for a fragment's poses with the learned potential PET-MAD (109 atoms): 657 s on 16 vCPUs (AMD EPYC).", "relaxations with a learned potential, and not DFT (109 atoms): 27 s on one shared H100.", "rev-vdW-DF2 relaxation of a slab, 3 runs (96 to 109 atoms): 34 to 176 s each on 16 vCPUs (AMD EPYC, Intel Xeon).", "rev-vdW-DF2 single point on a slab, with a search for lower electronic states, 3 runs (96 to 109 atoms): 30 to 256 s each on 16 vCPUs (AMD EPYC).", "r²SCAN+rVV10 single point on a slab, with a search for lower electronic states, 2 runs (96 to 109 atoms): 138 to 178 s each on 16 vCPUs (AMD EPYC).", "optB88-vdW single point on a slab, with a search for lower electronic states, 2 runs (96 to 109 atoms): 26 to 74 s each on 16 vCPUs (AMD EPYC).", "RPBE single point on a slab, with a search for lower electronic states, 2 runs (96 to 109 atoms): 19 to 42 s each on 16 vCPUs (AMD EPYC).", "rev-vdW-DF2 force constants of an adsorbate by finite differences in the DFT code, 3 runs (109 atoms): 469 to 1,009 s each on 16 vCPUs (AMD EPYC)."]}